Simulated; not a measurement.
{"formula": "Ra4SnI4", "space_group": "C2/m", "property": "electric field gradients and quadrupole couplings", "method": {"name": "r²SCAN+rVV10", "program": "dft", "known_error": "In our tests on 74 crystals, 83 quadrupole couplings of various elements lay typically 10% from the measured ones, and within 25% four times in five, though small ones can be far off."}, "notes": ["The gradients are for atoms at rest. Vzz is the tensor's principal value of largest size. A coupling is the size of eQVzz/h, for the isotope's tabulated quadrupole moment Q (Stone, IAEA, INDC(NDS)-0833, 2021). A site's number counts its element's sites in the structure's order.", "Spin–orbit coupling is left out, which can move the gradients at and beside Sn and I. In our tests it moved some heavy elements' by next to nothing, and Bi's in Bi₂Se₃ by over half.", "We haven't compared a gradient at Ra1 and Ra2 with measurement, so the known error doesn't cover it.", "The remaining notes are on the crystal's structure and ground state.", "Nearly all the compounds of Ra from which the hull is built are copies of like elements' compounds, so a missing competing phase is likelier than usual."], "caution": "The crystal's structure or ground state is in some doubt; see the notes after the results.", "values": {"sites": {"Ra1": {"Vzz_1e21_V_per_m2": 8.06, "asymmetry": 0.39}, "Ra2": {"Vzz_1e21_V_per_m2": 14.5, "asymmetry": 0.62}, "Sn": {"Vzz_1e21_V_per_m2": 2.21, "asymmetry": 0.78}, "I1": {"Vzz_1e21_V_per_m2": -5.87, "asymmetry": 0.25, "Vzz_axis": "at 77° to its shortest bond (to Ra)", "isotope": "127I", "quadrupole_coupling_size_MHz": 97.6, "highest_NQR_line_MHz": 28.9}, "I2": {"Vzz_1e21_V_per_m2": -2.75, "asymmetry": 0.47, "Vzz_axis": "along b", "isotope": "127I", "quadrupole_coupling_size_MHz": 45.8, "highest_NQR_line_MHz": 13.2}}}, "structure": {"cell": {"a": 17.83, "b": 5.388, "c": 9.773, "beta": 108.66}, "sites": [["Ra", "4i", 0.1671, 0, 0.2927], ["Ra", "4i", 0.4193, 0, 0.1509], ["Sn", "2a", 0, 0, 0], ["I", "4i", 0.2336, 0, 0.8244], ["I", "4i", 0.3879, 0, 0.5183]], "relaxed_in": "r²SCAN+rVV10", "starting_structure": "a guess, made by putting other elements into another crystal's structure, with its cell estimated from like compounds, by learned potentials and a fit to DFT's volumes"}, "ground_state": {"method": "r²SCAN+rVV10", "program": "dft", "energy_above_hull_meV_per_atom": 17, "magnetic_order": "none"}, "notes_on_the_results": {"notes": ["By Löwdin's projections, I1's p orbital along the axis of Vzz holds 1.81 electrons, and the two across it 1.76 each on average; I2's p orbital along the axis of Vzz holds 1.79 electrons, and the two across it 1.77 each on average. These counts move charge from anions to cations, so they compare only between sites with like neighbours, and to about 0.03 electron. In our tests an imbalance of under 0.2 electron followed the gradient poorly.", "The remaining notes are on the crystal's structure and ground state.", "The crystal's relaxation moved far from the starting structure.", "At its size, the gap in r²SCAN+rVV10 is typically 20 to 40% too narrow, by our tests, and can be under half the real one."]}, "run_times": {"this_property": ["r²SCAN+rVV10 single point with electric field gradients (9 atoms, 108 k-points): 27 s on 16 vCPUs (Intel Xeon).", "r²SCAN+rVV10 single point (9 atoms, 108 k-points): 43 s on 16 vCPUs (Intel Xeon).", "Together these used 19 vCPU-minutes."]}}